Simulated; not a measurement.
{"formula": "Mg2AuGa8", "space_group": "P4/mmm", "property": "optical response and colour of a metal", "method": {"name": "r²SCAN", "program": "dft", "known_error": "In our tests on 21 metals, its reflectance near 633 nm missed the measured one by 4 percentage points in the median, but by 19 to 28 in copper, TiN and AuAl₂, and in an earlier test by 38 in VN."}, "notes": ["The spectrum is that of independent particles, without local fields or spin–orbit coupling. The free electrons' damping isn't calculated, but taken as 0.1 eV. The transitions between bands are smeared by 0.1 eV, and their lifetimes, which would smooth peaks and dips, are left out.", "A reflectance is a flat surface's at normal incidence, and the colour is that of its mirror reflection in daylight. They and ε are means over polarisations. The film is free-standing and has that mean ε, and the sunlight is AM1.5G. The sphere is far smaller than the wavelength, and a value for a range is a mean over photon energy.", "The lowest plasmon is taken as the first energy at which ε₁ rises through zero with an ε₂ under 2, or under 5 if that zero is sharp. The strongest peak of energy loss can lie far higher. Over 8 eV ε₁ often grazes zero, so the plasmon can be many eV wide, and another zero could have counted. Its energy hasn't been tested against measurement."], "values": {"unscreened_plasma_energy_of_free_electrons_eV": 7.58, "least_unscreened_plasma_energy_over_polarisations_eV": 6.87, "polarisation_of_plasmon_and_onset": "across c", "lowest_plasmon_eV": 13.86, "interband_onset_eV": null, "reflectance_percent": {"450 nm": 83, "550 nm": 82, "633 nm": 82, "650 nm": 82}, "permittivity_at_633_nm": {"ε1": -35, "ε2": 29}, "interband_ε2": {"0.5 eV": 174, "0.75 eV": 106, "1 eV": 75, "1.25 eV": 53, "1.5 eV": 45, "2 eV": 27, "3 eV": 9.8, "5 eV": 2.2}, "plasmonic_quality_−ε1/ε2_at_633_nm": 1.2, "colour_CIELAB": {"L*": 93, "a*": 0, "b*": -1, "C*": 1}, "sunlight_absorbed_by_an_opaque_piece_percent": 16, "daylight_through_a_10_nm_film_percent": 11, "width_of_hyperbolic_range_eV": 0.0, "absorption_of_a_small_sphere_in_water_um2_per_um3": {"400 to 700 nm": 5.3, "700 to 1350 nm": 1.5}, "mean_interband_ε2_from_800_to_2500_nm": 84}, "structure": {"cell": {"a": 4.183, "c": 11.449}, "sites": [["Mg", "2g", 0, 0, 0.3268], ["Au", "1a", 0, 0, 0], ["Ga", "2e", 0, 0.5, 0.5], ["Ga", "2h", 0.5, 0.5, 0.3071], ["Ga", "4i", 0, 0.5, 0.1431]], "relaxed_in": "r²SCAN", "starting_structure": "a calculated one from the Alexandria database"}, "ground_state": {"method": "r²SCAN", "program": "dft", "energy_above_hull_meV_per_atom": 119, "magnetic_order": "none"}, "notes_on_the_results": {"notes": ["The free electrons' plasma energy is 7.58 eV (7.9 across c and 6.9 along c). The plasmon is given for light polarised across c, where the crystal conducts best. With the transitions between bands, the lowest plasmon lies at 13.86 eV, where that polarisation's ε₁ rises through zero and ε₂, with the free electrons' part, is 0.32.", "For light polarised across c, the ε₂ of the transitions between bands is already over 1 at 0.3 eV, the lowest energy that is looked at, so no onset is given. A clear window, in which it stays under 1 just above the plasmon, is looked for only where the plasmon lies under 5 eV.", "At 633 nm, depending on the polarisation, it reflects 81% across c and 84% along c, a contrast of 3 points.", "The absorption of a small sphere of it in water has no strong, clear peak between 0.5 and 5 eV, but rises to 73 μm² per μm³ by 5 eV. The sphere's plasmon needs ε₁ near −3.5 and a small ε₂."]}, "run_times": {"this_property": ["r²SCAN single point with independent-particle optics (11 atoms, 288 k-points, 133 bands, k·p interpolation between the k-points): 96 s on 4 vCPUs (AMD EPYC)."]}}